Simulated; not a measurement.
{"title": "Sn in place of C, by its depth in diamond(001)-2×1", "sort": "surface segregation", "process": "epitaxy on diamond from the vapour, or its doping, pretreatment or contamination", "equation": "Sn (deep) + C (shallow) → Sn (shallow) + C (deep)", "surface": "diamond(001)-2×1: rows of dimers, eight to a cell. It is clean.", "series": [{"series": "surface segregation, as the crystal changes (dopant: Sn; face: (001)-2×1; cover: none)", "what_changes": "the crystal", "here": "diamond"}, {"series": "surface segregation, as the dopant changes (crystal: diamond; face: (001)-2×1; cover: none)", "what_changes": "the dopant", "here": "Sn"}, {"series": "surface segregation, as the cover changes (dopant: Sn; crystal: diamond; face: (001)-2×1)", "what_changes": "the cover", "here": "none"}], "method": {"slab": "The slab has 14 atomic layers, and was built at the bulk's r²SCAN+rVV10 lattice constants. Its lowest two layers are held, as is the underside's ending of H on dimers. The top's reconstruction and cover were chosen, and weren't tested against others. The dopant was relaxed from the lattice's sites. No other form, such as an interstitial, was searched for. For this record DFT relaxed all but the 48 held atoms of the slab's 240 (SnC₂₂₃H₁₆), in a periodic cell of 10.06 by 10.06 Å at 90° (1.01 nm²) that is 25 Å high.", "dft": "Plane-wave PAW DFT in our DFT code, with a cutoff of 510 eV (around which the plane waves fade out), a 2×2 mesh of k-points shifted from Γ by 0.5 and 0.5 of a step, Gaussian smearing of 0.02 eV and a dipole correction. Structures were converged on r²SCAN+rVV10's own forces, to 0.03 eV/Å unless a doubt says otherwise, by our optimiser, in which a learned potential only chooses the next point. Each energy is then a single point with a search for lower electronic states, magnetic ones included. The values in HSE06-D3(BJ), rev-vdW-DF2, RPBE and ωB97M-V are such single points on r²SCAN+rVV10's structures, and not those methods' own minima or saddles. RPBE has no dispersion term, so can put a state that dispersion binds, as it does a large adsorbed molecule, far too high.", "search": "Each slab was relaxed by DFT from the built lattice, with no search for rebuilt forms, so a lower form may exist."}, "known_errors": ["This sort of step missed our check against measurements. Against 6 measured segregation enthalpies on Si(001) and Ge(001), r²SCAN+rVV10 was off by 0.29 eV on average (53% of their mean size), and too low in 4. On the same structures the error was 0.30 eV (53%) in HSE06-D3(BJ), 0.26 eV (47%) in rev-vdW-DF2, 0.28 eV (51%) in RPBE. Of 9 differences over 0.3 eV between those cases, r²SCAN+rVV10 had the right sign in 8, and was off by 0.39 eV (72%) on average. The references are all one laboratory's, from growth that may not have reached equilibrium, and no compound was checked.", "On our structures, mostly of non-metals, VASP's single points repeated 133 of r²SCAN+rVV10's barriers to 0.008 eV on average (1% of their mean size), and 159 reaction energies to 0.012 eV (1%). A finer k-mesh moved such values by under 0.01 eV on average (under 1%), and by 0.17 eV at most.", "Segregation energies can depend more on the k-mesh than that average, where the dopant gives a carrier. A dopant can also give its carrier to the surface's own states, and its energy then needn't have levelled off by the deep reference's layer.", "Energies are electronic ones, extrapolated to no smearing, with no zero-point, thermal or entropy terms and no spin–orbit coupling. They hold for this slab and coverage, and the slab's size wasn't varied for this case."], "doubts": ["Some of these results are doubtful; see the notes after them."], "values": [{"quantity": "segregation energy to the top atomic layer", "definition": "The neutral slab's energy with the Sn atom there, less that with it in the ninth atomic layer, so it's negative where the shallower site is favoured. There is one Sn atom to 101 Å² of the face, so neither state is the dilute bulk's.", "eV": {"r²SCAN+rVV10": -13.02, "HSE06-D3(BJ)": -12.19, "rev-vdW-DF2": -12.6, "RPBE": -12.91, "ωB97M-V": -12.01}, "agreement": "The slab's 4 methods with dispersion agree on the sign, and span 1.01 eV, or 8% of r²SCAN+rVV10's value. RPBE, without dispersion, has the same sign as r²SCAN+rVV10."}, {"quantity": "segregation energy to the second atomic layer, with further reactions", "definition": "The neutral slab's energy with the Sn atom there, less that with it in the ninth atomic layer, so it's negative where the shallower site is favoured. There is one Sn atom to 101 Å² of the face, so neither state is the dilute bulk's. It isn't that of the equation as written, since other bonds have changed too (in the state “Sn in the second atomic layer”, Sn22–C38 and Sn22–C39 parted).", "eV": {"r²SCAN+rVV10": -9.95, "HSE06-D3(BJ)": -9.12, "rev-vdW-DF2": -9.87, "RPBE": -10.3}, "agreement": "The slab's 3 methods with dispersion agree on the sign, and span 0.83 eV, or 8% of r²SCAN+rVV10's value. RPBE, without dispersion, has the same sign as r²SCAN+rVV10."}, {"quantity": "segregation energy to the third atomic layer (between the dimer rows)", "definition": "The neutral slab's energy with the Sn atom there, less that with it in the ninth atomic layer, so it's negative where the shallower site is favoured. There is one Sn atom to 101 Å² of the face, so neither state is the dilute bulk's.", "eV": {"r²SCAN+rVV10": -4.42, "HSE06-D3(BJ)": -4.2, "rev-vdW-DF2": -4.23, "RPBE": -4.18, "ωB97M-V": -4.38}, "agreement": "The slab's 4 methods with dispersion agree on the sign, and span 0.22 eV, or 5% of r²SCAN+rVV10's value. RPBE, without dispersion, has the same sign as r²SCAN+rVV10."}, {"quantity": "segregation energy to the third atomic layer (under a dimer row)", "definition": "As for the value before, at this site.", "eV": {"r²SCAN+rVV10": -3.05, "HSE06-D3(BJ)": -2.53, "rev-vdW-DF2": -2.9, "RPBE": -3.11}, "agreement": "The slab's 3 methods with dispersion agree on the sign, and span 0.52 eV, or 17% of r²SCAN+rVV10's value. RPBE, without dispersion, has the same sign as r²SCAN+rVV10."}, {"quantity": "segregation energy to the fourth atomic layer (between the dimer rows)", "definition": "As for the value before, at this site.", "eV": {"r²SCAN+rVV10": -3.09, "HSE06-D3(BJ)": -3.06, "rev-vdW-DF2": -3.05, "RPBE": -3.08, "ωB97M-V": -3.16}, "agreement": "The slab's 4 methods with dispersion agree on the sign, and span 0.11 eV, or 4% of r²SCAN+rVV10's value. RPBE, without dispersion, has the same sign as r²SCAN+rVV10."}, {"quantity": "segregation energy to the fourth atomic layer (under a dimer row)", "definition": "As for the value before, at this site.", "eV": {"r²SCAN+rVV10": 1.64, "HSE06-D3(BJ)": 1.9, "rev-vdW-DF2": 2.16, "RPBE": 1.95, "ωB97M-V": 2.26}, "agreement": "The slab's 4 methods with dispersion agree on the sign, and span 0.62 eV, or 38% of r²SCAN+rVV10's value. RPBE, without dispersion, has the same sign as r²SCAN+rVV10."}, {"quantity": "segregation energy to the sixth atomic layer", "definition": "As for the value before, at this site.", "eV": {"r²SCAN+rVV10": -0.2, "HSE06-D3(BJ)": -0.2, "rev-vdW-DF2": -0.19, "RPBE": -0.2, "ωB97M-V": -0.17}, "agreement": "The slab's 4 methods with dispersion agree on the sign, and span 0.03 eV, or 15% of r²SCAN+rVV10's value. RPBE, without dispersion, has the same sign as r²SCAN+rVV10."}], "notes": ["In HSE06-D3(BJ) the atoms' moments differ much from r²SCAN+rVV10's in the state “Sn in the fourth atomic layer (between the dimer rows)”.", "rev-vdW-DF2's values are less sure, since the program warned of the state “Sn in the second atomic layer” and the state “Sn in the fourth atomic layer (under a dimer row)” (unconfirmed state, changed order).", "In rev-vdW-DF2 the atoms' moments differ much from r²SCAN+rVV10's in the state “Sn in the top atomic layer”, the state “Sn in the second atomic layer”, the state “Sn in the third atomic layer (between the dimer rows)”, the state “Sn in the third atomic layer (under a dimer row)”, the state “Sn in the fourth atomic layer (between the dimer rows)”, the state “Sn in the fourth atomic layer (under a dimer row)”, the state “Sn in the sixth atomic layer” and the state “Sn in the ninth atomic layer”.", "RPBE's values are less sure, since the program warned of the state “Sn in the second atomic layer” (unconfirmed state).", "In RPBE the atoms' moments differ much from r²SCAN+rVV10's in the state “Sn in the top atomic layer”, the state “Sn in the second atomic layer”, the state “Sn in the third atomic layer (between the dimer rows)”, the state “Sn in the third atomic layer (under a dimer row)”, the state “Sn in the fourth atomic layer (between the dimer rows)”, the state “Sn in the fourth atomic layer (under a dimer row)”, the state “Sn in the sixth atomic layer” and the state “Sn in the ninth atomic layer”.", "In ωB97M-V the atoms' moments differ much from r²SCAN+rVV10's in the state “Sn in the top atomic layer”, the state “Sn in the third atomic layer (between the dimer rows)”, the state “Sn in the fourth atomic layer (between the dimer rows)”, the state “Sn in the fourth atomic layer (under a dimer row)”, the state “Sn in the sixth atomic layer” and the state “Sn in the ninth atomic layer”."], "states": {"about": "All of these are r²SCAN+rVV10's, unless a key names another method. An atom's number is its place in the cell, and a bonded neighbour is any atom within about 1.3 times the sum of the covalent radii, which at a saddle can be a mere contact. Atoms' moments are Hirshfeld's. A slab's gap and edges are those of the whole thin slab at its k-points, surface states and underside included, so they aren't the material's own. Those points omit Γ, so they can overstate even the slab's gap, and serve only to compare states. The dipole is the whole cell's, and is positive where its positive end is on top.", "each": [{"state": "Sn in the top atomic layer", "formula": "SnC₂₂₃H₁₆", "forms_relaxed_by_dft": 1, "bonded_neighbours_Å": {"Sn6": "C7 2.24, C26 2.46, C22 2.46"}, "bader_charges_e": {"Sn6": 0.88}, "moments_muB": {"cell": -2.0, "C7": -0.67, "C3": -0.43, "C11": -0.42, "C5": -0.32}, "gap_eV": {"r²SCAN+rVV10": 1.35, "HSE06-D3(BJ)": 1.88}, "band_edges_from_the_vacuum_eV": {"r²SCAN+rVV10": {"highest_filled": -5.54, "lowest_empty": -4.19}, "HSE06-D3(BJ)": {"highest_filled": -5.85, "lowest_empty": -3.97}}, "dipole_e_Å": -1.25, "positions_Å": "Sn6 4.17 3.77 19.61; C7 6.11 3.77 18.49; C22 3.84 2.44 17.57; C26 3.84 5.11 17.57"}, {"state": "Sn in the second atomic layer", "formula": "SnC₂₂₃H₁₆", "forms_relaxed_by_dft": 1, "bonded_neighbours_Å": {"Sn22": "C2 2.18, C6 2.18"}, "bader_charges_e": {"Sn22": 1.01}, "moments_muB": {"cell": 0.0, "C38": -0.45, "C39": 0.44, "C4": -0.32, "C8": -0.31}, "gap_eV": {"r²SCAN+rVV10": 1.19, "HSE06-D3(BJ)": 1.83}, "band_edges_from_the_vacuum_eV": {"r²SCAN+rVV10": {"highest_filled": -5.23, "lowest_empty": -4.04}, "HSE06-D3(BJ)": {"highest_filled": -5.52, "lowest_empty": -3.7}}, "dipole_e_Å": -1.2, "positions_Å": "C2 4.38 1.14 18.57; C6 4.38 3.89 18.57; Sn22 3.26 2.52 19.84"}, {"state": "Sn in the third atomic layer (between the dimer rows)", "formula": "SnC₂₂₃H₁₆", "forms_relaxed_by_dft": 1, "bonded_neighbours_Å": {"Sn38": "8 C at 1.90 to 2.63"}, "bader_charges_e": {"Sn38": 1.75}, "moments_muB": {"cell": 0.0, "C16": -0.3, "C15": 0.3, "C14": -0.3, "C13": 0.3}, "gap_eV": {"r²SCAN+rVV10": 1.64, "HSE06-D3(BJ)": 2.41}, "band_edges_from_the_vacuum_eV": {"r²SCAN+rVV10": {"highest_filled": -5.76, "lowest_empty": -4.12}, "HSE06-D3(BJ)": {"highest_filled": -6.23, "lowest_empty": -3.82}}, "dipole_e_Å": -1.26, "positions_Å": "C21 0.83 2.52 18.05; C22 4.20 2.52 18.05; C34 2.52 -0.04 16.88; C37 -0.06 2.52 16.69; Sn38 2.52 2.52 17.17; C39 5.10 2.52 16.69; C42 2.52 5.07 16.88; C50 2.52 1.09 15.80; C54 2.52 3.94 15.80"}, {"state": "Sn in the third atomic layer (under a dimer row)", "formula": "SnC₂₂₃H₁₆", "forms_relaxed_by_dft": 1, "bonded_neighbours_Å": {"Sn39": "16 C at 1.91 to 2.66"}, "bader_charges_e": {"Sn39": 1.97}, "moments_muB": {"cell": 0.0, "C13": 0.28, "C16": -0.28, "C12": 0.28, "C9": -0.28}, "gap_eV": {"r²SCAN+rVV10": 0.57, "HSE06-D3(BJ)": 1.24}, "band_edges_from_the_vacuum_eV": {"r²SCAN+rVV10": {"highest_filled": -4.95, "lowest_empty": -4.38}, "HSE06-D3(BJ)": {"highest_filled": -5.28, "lowest_empty": -4.04}}, "dipole_e_Å": -1.58, "positions_Å": "C2 4.18 1.25 18.52; C3 5.88 1.25 18.52; C6 4.18 3.78 18.52; C7 5.88 3.78 18.52; C22 3.53 2.52 18.20; C23 6.53 2.52 18.21; C35 5.03 -0.06 16.60; C38 2.46 2.52 16.92; Sn39 5.04 2.51 16.83; C40 7.60 2.52 16.92; C43 5.03 5.09 16.60; C51 5.03 1.03 15.63; C55 5.03 4.00 15.63; C66 3.74 1.22 14.91; C67 6.32 1.22 14.91; C70 3.74 3.81 14.91; C71 6.32 3.81 14.91"}, {"state": "Sn in the fourth atomic layer (between the dimer rows)", "formula": "SnC₂₂₃H₁₆", "forms_relaxed_by_dft": 1, "bonded_neighbours_Å": {"Sn54": "16 C at 1.93 to 2.72"}, "bader_charges_e": {"Sn54": 1.76}, "moments_muB": {"cell": 0.0, "C13": 0.31, "C14": -0.31, "C15": 0.31, "C16": -0.31}, "gap_eV": {"r²SCAN+rVV10": 1.81, "HSE06-D3(BJ)": 2.58}, "band_edges_from_the_vacuum_eV": {"r²SCAN+rVV10": {"highest_filled": -5.98, "lowest_empty": -4.18}, "HSE06-D3(BJ)": {"highest_filled": -6.39, "lowest_empty": -3.81}}, "dipole_e_Å": -1.38, "positions_Å": "C21 1.13 2.45 17.83; C22 3.90 2.45 17.83; C25 1.13 5.09 17.83; C26 3.90 5.09 17.83; C38 2.52 2.25 17.22; C42 2.52 5.30 17.22; C50 2.52 1.21 16.00; C53 -0.06 3.77 15.76; Sn54 2.52 3.77 16.04; C55 5.09 3.77 15.76; C58 2.52 6.34 16.00; C69 1.06 3.77 14.77; C70 3.97 3.77 14.77; C85 1.23 2.50 14.01; C86 3.80 2.50 14.01; C89 1.23 5.05 14.01; C90 3.80 5.05 14.01"}, {"state": "Sn in the fourth atomic layer (under a dimer row)", "formula": "SnC₂₂₃H₁₆", "forms_relaxed_by_dft": 1, "bonded_neighbours_Å": {"Sn55": "18 C at 1.87 to 2.66"}, "bader_charges_e": {"Sn55": 1.77}, "moments_muB": {"cell": 0.0, "C2": -0.55, "C3": 0.55, "C11": 0.55, "C10": -0.55}, "gap_eV": {"r²SCAN+rVV10": 1.39, "HSE06-D3(BJ)": 2.15}, "band_edges_from_the_vacuum_eV": {"r²SCAN+rVV10": {"highest_filled": -5.5, "lowest_empty": -4.11}, "HSE06-D3(BJ)": {"highest_filled": -5.93, "lowest_empty": -3.77}}, "dipole_e_Å": -1.41, "positions_Å": "C6 4.34 3.77 18.39; C7 5.72 3.77 18.39; C22 3.83 2.45 17.80; C23 6.23 2.45 17.80; C26 3.83 5.10 17.80; C27 6.23 5.10 17.80; C39 5.03 2.20 16.85; C43 5.03 5.34 16.85; C51 5.03 1.17 15.82; C54 2.44 3.77 15.90; Sn55 5.03 3.77 15.83; C56 7.62 3.77 15.90; C59 5.03 6.38 15.82; C70 3.47 3.77 14.78; C71 6.59 3.77 14.78; C86 3.70 2.50 14.01; C87 6.36 2.50 14.01; C90 3.70 5.05 14.01; C91 6.36 5.05 14.01"}, {"state": "Sn in the sixth atomic layer", "formula": "SnC₂₂₃H₁₆", "forms_relaxed_by_dft": 1, "bonded_neighbours_Å": {"Sn86": "16 C at 1.88 to 2.66"}, "bader_charges_e": {"Sn86": 1.77}, "moments_muB": {"cell": 0.0, "C14": -0.32, "C15": 0.32, "C11": 0.32, "C10": -0.32}, "gap_eV": {"r²SCAN+rVV10": 1.82, "HSE06-D3(BJ)": 2.56}, "band_edges_from_the_vacuum_eV": {"r²SCAN+rVV10": {"highest_filled": -5.84, "lowest_empty": -4.02}, "HSE06-D3(BJ)": {"highest_filled": -6.27, "lowest_empty": -3.71}}, "dipole_e_Å": -1.37, "positions_Å": "C50 2.50 1.19 16.02; C51 5.06 1.20 15.85; C54 2.50 3.84 16.02; C55 5.06 3.83 15.85; C66 3.74 0.98 15.19; C70 3.74 4.05 15.19; C82 3.75 -0.07 14.11; C85 1.21 2.52 14.04; Sn86 3.76 2.52 14.09; C87 6.38 2.52 14.04; C90 3.75 5.10 14.11; C102 2.25 2.52 12.97; C103 5.29 2.52 12.99; C114 2.46 1.24 12.22; C115 5.09 1.24 12.22; C118 2.46 3.80 12.22; C119 5.09 3.79 12.22"}, {"state": "Sn in the ninth atomic layer", "formula": "SnC₂₂₃H₁₆", "forms_relaxed_by_dft": 1, "bonded_neighbours_Å": {"Sn134": "16 C at 1.88 to 2.64"}, "bader_charges_e": {"Sn134": 1.77}, "moments_muB": {"cell": 0.0, "C13": -0.28, "C16": 0.28, "C1": 0.27, "C2": -0.27}, "gap_eV": {"r²SCAN+rVV10": 1.9, "HSE06-D3(BJ)": 2.64}, "band_edges_from_the_vacuum_eV": {"r²SCAN+rVV10": {"highest_filled": -5.92, "lowest_empty": -4.02}, "HSE06-D3(BJ)": {"highest_filled": -6.36, "lowest_empty": -3.72}}, "dipole_e_Å": -1.36, "positions_Å": "C102 2.46 2.49 13.25; C103 5.10 2.49 13.27; C106 2.46 5.05 13.25; C107 5.10 5.05 13.27; C118 2.25 3.77 12.50; C119 5.31 3.77 12.51; C130 3.76 1.19 11.38; C133 1.20 3.77 11.43; Sn134 3.77 3.77 11.41; C135 6.38 3.77 11.44; C138 3.76 6.36 11.38; C150 3.75 2.25 10.31; C154 3.75 5.30 10.31; C166 2.50 2.46 9.51; C167 5.06 2.46 9.60; C170 2.50 5.09 9.51; C171 5.06 5.08 9.60"}]}, "notes_on_the_results": {"doubts": ["As DFT relaxed the state “Sn in the top atomic layer”, Sn6–C23, Sn6–C27, Sn6–C39 and Sn6–C43 parted.", "As DFT relaxed the state “Sn in the second atomic layer”, C3–Sn22, C7–Sn22, C18–Sn22, C21–Sn22, Sn22–C23, Sn22–C26, Sn22–C38, Sn22–C39 and 4 more parted.", "The slab is bonded otherwise in the state “Sn in the second atomic layer” than in “Sn in the ninth atomic layer” (Sn22–C38 and Sn22–C39 parted), so the energy between them includes that rebuilding.", "The single point of the state “Sn in the top atomic layer” has a force of 0.22 eV/Å, where the run that made its structure had 0.01.", "The program warned of the electronic state or energy of the state “Sn in the top atomic layer” (changed order).", "The program warned of the electronic state or energy of the state “Sn in the second atomic layer” (unconfirmed state).", "The program warned of the electronic state or energy of the state “Sn in the third atomic layer (under a dimer row)” (unconfirmed state).", "The program warned of the electronic state or energy of the state “Sn in the sixth atomic layer” (unconfirmed state)."]}, "run_times": ["r²SCAN+rVV10 relaxation in our DFT code, with the learned potential PET-MAD choosing the steps, 16 runs (240 atoms): 108 to 2,030 s each on 16 vCPUs (AMD EPYC, Intel Xeon).", "r²SCAN+rVV10 single point in our DFT code, with a search for lower electronic states, 16 runs (240 atoms): 1,435 to 5,568 s each on 16 vCPUs (AMD EPYC, Intel Xeon, Intel Xeon 6975P-C).", "rev-vdW-DF2 single point in our DFT code, with a search for lower electronic states, 8 runs (240 atoms): 274 to 672 s each on 16 vCPUs (AMD EPYC 9755, Intel Xeon).", "RPBE single point in our DFT code, with a search for lower electronic states, 8 runs (240 atoms): 261 to 851 s each on 16 vCPUs (Intel Xeon).", "HSE06-D3(BJ) single point in our DFT code, with a search for lower electronic states, 4 runs (240 atoms): 1,325 to 2,153 s each on 32 vCPUs (Intel Xeon).", "ωB97M-V single point in our DFT code, with a search for lower electronic states, 3 runs (240 atoms): 2,162 to 6,529 s each on 32 vCPUs (AMD EPYC, Intel Xeon).", "HSE06-D3(BJ) single point in our DFT code, with a search for lower electronic states, 4 runs (240 atoms): 36 to 63 s each on one H100.", "ωB97M-V single point in our DFT code, with a search for lower electronic states, 3 runs (240 atoms): 80 to 99 s each on one H100."]}